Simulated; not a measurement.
{"material": "amorphous W₅₈Al₂₁Zr₂₁", "nominal_atomic_percent": {"Al": 21.0, "W": 58.0, "Zr": 21.0}, "how_its_cells_were_made": "The learned potential PET-MAD-S 1.6 cooled 6 melts of about 100 atoms (starting temperature 3100 to 3300 K) at 34 to 36 K/ps, with its pressure corrected to DFT's, to 45% of their starting temperature, and then to 300 K in a few ps. VASP, in r²SCAN at one k-point, without spin, then relaxed each glass's atoms and volume at 0 K. So fast a quench leaves more disorder than a real glass has, and the composition may really crystallise or unmix.", "cell": "Number 3 of 6. One cell's values scatter about the glass's.", "atoms_in_the_cell": {"Al": 20, "W": 56, "Zr": 20}, "structure": {"method": "A learned potential's quench, relaxed in r²SCAN by VASP.", "cubic_cell_side_angstrom": 11.909, "positions_angstrom": {"Al": [[8.95, 4.69, 6.45], [0.13, 1.37, 1.33], [6.74, 7.42, 9.59], [9.35, 4.79, 1.19], [4.96, 9.66, 10.71], [8.02, 6.37, 11.57], [8.27, 9.17, 4.69], [5.52, 1.69, 6.5], [0.19, 2.07, 6.5], [7.26, 6.83, 5.06], [11.88, 5.48, 7.33], [7.24, 9.27, 0.79], [7.09, 1.71, 4.17], [2.26, 4.43, 8.51], [5.22, 9.17, 8.15], [4.28, 3.07, 0.45], [2.86, 0.2, 9.25], [11.21, 4.33, 5.03], [6.14, 5.9, 2.86], [2.2, 11.7, 4.76]], "W": [[10.27, 9.67, 6.44], [1.96, 4.01, 5.77], [4.03, 5.66, 1.18], [5.92, 9.73, 5.7], [10.33, 3.18, 8.06], [5.65, 7.35, 0.29], [0.47, 8.96, 4.34], [8.7, 0.7, 9.84], [11.78, 4.53, 9.92], [5.19, 3.53, 2.93], [3.18, 8.34, 0.47], [11.7, 3.9, 0.44], [1.08, 6.4, 4.99], [6.91, 11.6, 11.7], [2.59, 6.52, 7.11], [0.32, 8.74, 1.34], [7.7, 9.85, 9.86], [10.92, 1.91, 10.77], [4.81, 10.54, 1.31], [10.41, 0.59, 7.9], [1.0, 2.16, 8.93], [0.36, 11.2, 2.77], [0.18, 11.69, 9.9], [2.67, 9.91, 2.74], [10.71, 6.43, 11.51], [4.1, 2.56, 9.42], [0.76, 1.93, 4.03], [9.57, 8.65, 11.63], [9.86, 0.77, 3.21], [2.28, 7.22, 2.83], [3.86, 5.55, 4.48], [5.79, 1.32, 1.79], [0.35, 8.18, 7.19], [1.38, 6.41, 0.25], [2.42, 4.3, 11.07], [3.79, 2.19, 4.57], [4.47, 4.27, 7.17], [11.2, 11.8, 5.15], [2.82, 1.88, 7.02], [4.35, 0.55, 11.45], [6.87, 5.76, 7.6], [10.78, 3.15, 2.78], [9.59, 2.18, 5.5], [1.96, 1.84, 11.42], [2.92, 0.87, 2.27], [6.26, 4.18, 5.43], [10.05, 10.09, 8.94], [1.11, 6.8, 9.51], [6.49, 2.18, 10.93], [5.04, 7.05, 6.41], [6.78, 4.2, 0.93], [4.08, 11.41, 6.63], [7.79, 8.59, 7.33], [11.86, 8.98, 10.56], [4.76, 11.41, 3.99], [10.24, 9.54, 2.92]], "Zr": [[1.04, 11.1, 7.22], [2.05, 4.01, 2.48], [8.47, 7.33, 2.39], [5.8, 0.02, 8.89], [1.89, 10.96, 0.12], [10.13, 11.16, 0.35], [10.1, 7.1, 5.38], [5.76, 4.76, 10.25], [2.48, 9.3, 9.04], [7.53, 11.12, 2.81], [8.86, 3.93, 10.41], [7.42, 2.75, 8.04], [11.34, 6.24, 2.62], [8.44, 4.35, 3.72], [8.75, 1.94, 0.94], [3.05, 8.85, 5.48], [3.94, 6.71, 9.69], [5.26, 8.43, 3.15], [8.0, 11.6, 6.56], [9.79, 6.99, 8.79]]}}, "density": {"method": "The volume that VASP's r²SCAN gave after the learned potential's quench.", "known_error": "Against 31 measured amorphous metals it was 3% high on average, and its root-mean-square error in a change was 9%.", "g_per_cm3": 12.4}, "resistivity": {"method": "Calculated by the Kubo–Greenwood formula, in r²SCAN without spin, by our plane-wave PAW DFT code, at 500 eV on a shifted 3×3×3 mesh. The formula's delta function is broadened to a half-width of 0.1 eV at 1/e of its height. The conductivity is averaged over the axes. The structure is VASP's relaxed one, with no thermal motion, so the temperature enters only by the Fermi function. Spin–orbit coupling, localisation beyond the cell, and a real sample's impurities, voids and surfaces are left out.", "known_error": "It narrowly missed our bar on 93 measured amorphous metals with under 40% of Mn, Fe and Co. It was about 10% low on average, and the root-mean-square error of the logarithm was 26% (32% among films), against 53% for one constant. By a split made afterwards, the 71 that are based on transition metals give 21% against 28%, with 83% of clearly different pairs in the right order, where our bar is 85%. All ten that measure over 300 µΩ cm came out at 0.4 to 0.7 of that. Only one of the 93 held nitrogen, and none was a boride or phosphide of an early transition metal.", "at_300_k_microohm_cm": 173.0, "at_other_broadenings_microohm_cm": {"0.05 eV": 172.0, "0.2 eV": 165.0, "0.4 eV": 163.0}, "notes_on_the_results": {"cautions": ["Among the checked alloys that were calculated at 100 to 200 µΩ cm, one constant did as well as this method (22%), so a small difference from another such alloy may not be real."]}}, "density_of_states": {"method": "Our sums over the same levels, in r²SCAN without spin, by our plane-wave PAW DFT code, each broadened by exp(−x²/s²) with s = 0.15 eV, and counting both spins.", "known_error": "It wasn't checked against measurements. A measured Sommerfeld coefficient is larger than the bare one, by the electrons' coupling to vibrations and spins.", "at_the_fermi_level_per_ev_and_atom": 0.67}, "run_times": ["r²SCAN ground state and Kubo–Greenwood sums in our DFT code (96 atoms): 208 s on 16 vCPUs (AMD EPYC)."]}